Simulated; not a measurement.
{"formula": "Hf2Te3", "space_group": "P-1", "property": "orbital make-up of the electronic states", "method": {"name": "r²SCAN+rVV10, with Löwdin's projections of the states", "program": "our DFT code", "known_error": "In our tests on 61 crystals, our DFT code and VASP agreed within 0.05 eV on a centre and 1 point on a share nine times in ten, but another choice of orbitals often changes a share by 10 to 60% of itself, and typically moves a centre by 0.1 eV, or by 0.3 for an early metal's d and 0.7 for a metal's p."}, "notes": ["Our DFT code projects the states on free atoms' orbitals, made orthogonal by Löwdin's method, and our own script averages over energy, so counts and shares are approximate.", "A shell's centre is the mean energy of the middle 80% of its filled states, over all its element's atoms, and its marks are the means around their 10% and 90% points. Its count includes its share of the bonds, so a formally empty shell has one too.", "Energies are from the Fermi level, and states are counted down to −17 eV. A shell may have gaps between its marks, so its centre is a mean and needn't be a level. Weight in a distant band can pull a mark far out, and the centre too.", "Densities of states are of both spins, and are converged to about 5%, except beside narrow peaks and in dips. Those at the Fermi level are averaged over about 0.1 eV, so beside a steep edge they take in its tail.", "The rest of the states lies in shells that aren't named, such as most elements' outer s, or in no orbital, as between the atoms. Most metals' empty p shells aren't projected on, so their neighbours' counts and shares take in part of that weight.", "These states are calculated without spin–orbit coupling, which would split Hf 5d and Te 5p."], "structure": {"cell": {"a": 7.713, "b": 8.084, "c": 9.525, "alpha": 90.73, "beta": 104.78, "gamma": 105.83}, "sites": [["Hf", "2i", 0.008, 0.2428, 0.0173], ["Hf", "2i", 0.3331, 0.8366, 0.8366], ["Hf", "2i", 0.3431, 0.1135, 0.3352], ["Hf", "2i", 0.3495, 0.5616, 0.3544], ["Te", "2i", 0.0501, 0.5055, 0.7975], ["Te", "2i", 0.0608, 0.0258, 0.7942], ["Te", "2i", 0.2555, 0.31, 0.541], ["Te", "2i", 0.2643, 0.8174, 0.5218], ["Te", "2i", 0.3883, 0.8367, 0.1487], ["Te", "2i", 0.406, 0.3628, 0.1271]], "relaxed_in": "r²SCAN+rVV10", "starting_structure": "a guess, made by putting other elements into another crystal's structure, and relaxing or resizing it with learned potentials"}, "values": {"filled_shells": {"Hf 5d": {"electrons_per_atom": 3.1, "centre_eV": -3.15, "lower_mark_eV": null, "upper_mark_eV": -0.4}, "Te 5s": {"electrons_per_atom": 1.7, "centre_eV": -12.19, "lower_mark_eV": -13.1, "upper_mark_eV": -9.4}, "Te 5p": {"electrons_per_atom": 4.4, "centre_eV": -3.86, "lower_mark_eV": -5.8, "upper_mark_eV": -2.2}}, "states_at_the_fermi_level_per_eV_per_atom": 0.47, "mean_states_per_eV_per_atom_in_ranges_from_the_fermi_level": {"−1.5 to 0 eV": 0.28, "−0.3 to 0 eV": 0.4, "0 to 0.3 eV": 0.56, "0 to 1.5 eV": 0.7}, "shares_at_the_fermi_level_percent": {"Hf 5d": 80, "Te 5p": 13, "Te 5s": 1, "the rest": 6}, "states_at_the_fermi_level_per_eV_per_atom_of_its_element": {"Hf 5d": 0.93, "Te 5s": 0.007, "Te 5p": 0.1}}, "ground_state": {"method": "r²SCAN+rVV10", "program": "our DFT code", "energy_above_hull_meV_per_atom": 17, "magnetic_order": "none"}, "notes_on_the_results": {"notes": ["Part of Hf 5d lies far down, among the s bands, which pull its lower mark down to −8.7 eV, so that isn't given as a value.", "Within 1.5 eV of the Fermi level the density of states, per eV and atom and averaged over about 0.1 eV, is highest (0.82) at +0.80 eV. Within 1.5 eV of the Fermi level it is lowest (0.077) at −1.35 eV.", "The remaining notes are on the crystal's structure and ground state.", "Another structure of this formula, one from the Materials Project in space group R-3, lies 6 meV per atom below the crystal."]}, "run_times": {"this_property": ["Our DFT code, r²SCAN+rVV10 single point with density of states (20 atoms, 100 k-points, 567-point k-mesh for the density of states): 11 min on 16 vCPUs (Intel Xeon)."]}}